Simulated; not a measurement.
{"material": "Pm-3m YAg(110) on Im-3m Nb(110)", "family": "joints between two conductors", "design": {"substrate": "Nb", "film": "YAg", "fit": 1}, "method": "One abrupt interface between two stoichiometric slabs in vacuum, at 0 K, with the film strained to the substrate. Indices are on the axes of each space group's standard setting. Each crystal was relaxed beforehand in r²SCAN+rVV10 in VASP. The learned potential PET-MAD ranked its faces and endings, and with D3 chose the arrangement, and but for magnetic metals and some other magnets set the film's thinning and inner displacements and each slab's far face, which DFT holds as they are. r²SCAN+rVV10 in our DFT code (PAW, 480 eV, dipole correction) relaxed up to 6 Å on each side of the interface, and the same atoms of each slab alone, for up to three pairs of endings. The values are those of the pair with the highest work of separation less the cost of its two cuts, which is the potential's less what the bare slabs gain in DFT.", "check_against_measurements": {"summary": "The works were compared with published values for 30 pairs. The 6 pairs of solid elements, whose values rest on estimated surface energies, were 0.27 J/m² off (root mean square), but the 24 of a metal on a carbide, nitride or boride, mostly measured as liquid drops and then raised by 28% (the median by which the solid metals' calculated surface energies exceed their liquids' measured surface tensions), were 1.3 J/m² too high on average, and their differences hardly beat predicting none (1.15 against 1.26 J/m²). The work functions of 41 faces, nearly all of elements, were 0.31 eV off, and 0.11 eV too low on average. Works between other compounds, and the distance, are unchecked. About a fifth of the library was added after this comparison: most of its magnets, ordered alloys and semimetals, every crystal of over 24 atoms, and those with Pr, Nd or a noble gas.", "properties": {"work of separation": {"bar": "missed, with an error in a change of 1.18 J/m², against a bar of 0.45 and 1.44 for predicting no change", "least_change_taken_as_resolved": "1.45 J/m²"}, "contact potential": {"bar": "missed, with an error in a change of 0.41 eV, against a bar of 0.30 and 0.82 for predicting no change", "least_change_taken_as_resolved": "0.45 eV"}}}, "warnings": ["Nothing tests how far the two crystals would react in time, or whether this interface could be grown. Other faces, endings or oxygen contents can give very different values."], "substrate": {"formula": "Nb", "space_group": "Im-3m", "lattice_lengths_A": [3.294, 3.294, 3.294], "face": "(110)", "cells_in_the_ending": 1, "outer_planes_before_relaxing": "Nb, Nb at 2.3 Å", "bare_work_function_eV": 4.7}, "film": {"formula": "YAg", "space_group": "Pm-3m", "lattice_lengths_A": [3.61, 3.61, 3.61], "face": "(110)", "cells_in_the_ending": 1, "outer_planes_before_relaxing": "YAg, YAg at 2.6 Å", "on_the_relaxed_bare_face": "each element's outermost atom lies at a depth of 0.0 Å for Y and 0.4 Å for Ag", "note": "The lattice lengths are the unstrained crystal's, and the bare levels the strained film's.", "bare_work_function_eV": 3.46}, "fit": "4 cells of YAg(110) on 9 of Nb(110), with [1-1-2] along [1-15], in 69.1 Å² and 85 atoms; the film is strained by −3.2% and −3.2% in the plane and +3.0% along its normal", "values": {"work_of_separation_J_per_m2": 2.88, "shortest_distance_across_A": 2.73, "contact_potential_eV": -1.24}, "standard_errors": {}, "definitions": {"work_of_separation_J_per_m2": "The energy to part the interface into two relaxed slabs, with the film still strained.", "shortest_distance_across_A": "The shortest distance between an atom of the substrate and one of the film.", "contact_potential_eV": "The film's work function less the substrate's, on the bare faces that join."}, "search": ["the learned potential PET-MAD, with D3's dispersion, relaxed 32 placings, and has a work of separation of 2.80 J/m² for this one", "YAg ends, before relaxing and in one cell of its face, in YAg, YAg at 2.6 Å"], "other_endings": [], "bonding": "shortest distance across 2.73 Å (Ag–Nb, the film's atom first); contacts within 1.17 times their covalent radii and 0.7 Å of both atoms' shortest: Ag–Nb 17.4 per nm² at 2.73–3.48 Å, Y–Nb 14.5 per nm² at 2.93–3.50 Å", "structure": {"cell_A": [[-2.853, -8.069, 0.0], [8.559, 0.0, 0.0], [0.0, 0.0, 35.84]], "symbols": "Nb Nb Nb Nb Nb Nb Nb Nb Nb Nb Nb Nb Nb Nb Nb Nb Nb Nb Nb Nb Nb Nb Nb Nb Nb Nb Nb Nb Nb Nb Nb Nb Nb Nb Nb Nb Nb Nb Nb Nb Nb Nb Nb Nb Nb Y Ag Y Ag Y Ag Y Ag Y Ag Y Ag Y Ag Y Ag Y Ag Y Ag Y Ag Y Ag Y Ag Y Ag Y Ag Y Ag Y Ag Y Ag Y Ag Y Ag", "substrate_atoms": 45, "positions_from_the_learned_potential_A": [[-0.95, -5.38, 6.7], [-0.0, -4.04, 8.93], [-0.95, -5.38, 11.28], [0.01, -4.05, 13.63], [-0.98, -5.45, 15.91], [1.9, -5.38, 6.7], [2.85, -4.04, 8.93], [1.9, -5.38, 11.28], [2.87, -4.04, 13.62], [1.91, -5.32, 16.04], [0.95, -2.69, 6.7], [1.9, -1.35, 8.93], [0.95, -2.69, 11.28], [1.91, -1.34, 13.61], [1.04, -2.74, 15.92], [8.56, -0.0, 6.7], [-1.9, -6.73, 8.93], [0.0, 0.0, 11.28], [-1.91, -6.72, 13.63], [8.45, -0.04, 15.88], [4.75, -5.38, 6.7], [5.7, -4.04, 8.93], [4.75, -5.38, 11.28], [5.74, -4.04, 13.62], [4.74, -5.33, 16.0], [3.8, -2.69, 6.7], [4.75, -1.35, 8.93], [3.8, -2.69, 11.28], [4.77, -1.33, 13.59], [4.0, -2.64, 15.76], [2.85, -0.0, 6.7], [0.95, -6.73, 8.93], [2.85, 0.0, 11.28], [0.94, -6.71, 13.63], [2.73, -0.09, 15.96], [6.65, -2.69, 6.7], [7.61, -1.35, 8.93], [6.66, -2.69, 11.28], [7.62, -1.35, 13.63], [6.81, -2.67, 15.98], [5.7, -0.0, 6.7], [3.8, -6.73, 8.93], [5.71, 0.0, 11.28], [3.79, -6.69, 13.63], [2.78, -7.92, 15.84], [0.39, -4.6, 29.14], [3.24, -5.61, 28.81], [1.81, -6.61, 26.4], [1.81, -3.59, 26.57], [0.39, -4.6, 23.81], [3.24, -5.6, 23.81], [1.81, -6.6, 21.19], [1.81, -3.58, 21.26], [0.19, -4.4, 18.63], [3.31, -5.78, 18.59], [6.09, -6.61, 29.14], [0.39, -7.62, 28.81], [1.81, -0.56, 26.4], [-1.04, -5.6, 26.57], [6.09, -6.61, 23.81], [0.39, -7.62, 23.81], [1.84, -0.56, 21.17], [-1.04, -5.61, 21.27], [-2.28, -6.73, 18.58], [0.73, -7.26, 18.41], [3.24, -2.58, 29.14], [6.09, -3.59, 28.81], [4.66, -4.6, 26.4], [4.67, -1.57, 26.57], [3.24, -2.58, 23.81], [6.09, -3.59, 23.81], [4.67, -4.6, 21.14], [4.65, -1.58, 21.26], [3.08, -2.57, 18.55], [5.76, -3.85, 18.33], [6.09, -0.56, 29.14], [0.39, -1.57, 28.81], [7.52, -2.58, 26.4], [4.67, -7.62, 26.57], [6.09, -0.56, 23.81], [0.39, -1.57, 23.81], [7.51, -2.57, 21.22], [4.65, -7.61, 21.12], [6.07, -0.78, 18.62], [0.32, -1.51, 18.48]], "relaxed_positions_A": [[-0.95, -5.38, 6.7], [-0.0, -4.04, 8.93], [-0.95, -5.38, 11.28], [-0.0, -4.06, 13.59], [-0.98, -5.43, 15.87], [1.9, -5.38, 6.7], [2.85, -4.04, 8.93], [1.9, -5.38, 11.28], [2.85, -4.06, 13.57], [1.86, -5.38, 15.96], [0.95, -2.69, 6.7], [1.9, -1.35, 8.93], [0.95, -2.69, 11.28], [1.89, -1.37, 13.58], [1.0, -2.77, 15.87], [8.56, -0.0, 6.7], [-1.9, -6.73, 8.93], [0.0, 0.0, 11.28], [-1.91, -6.73, 13.58], [8.47, 0.01, 15.85], [4.75, -5.38, 6.7], [5.7, -4.04, 8.93], [4.75, -5.38, 11.28], [5.71, -4.04, 13.59], [4.74, -5.39, 15.94], [3.8, -2.69, 6.7], [4.75, -1.35, 8.93], [3.8, -2.69, 11.28], [4.75, -1.35, 13.57], [3.92, -2.71, 15.78], [2.85, -0.0, 6.7], [0.95, -6.73, 8.93], [2.85, 0.0, 11.28], [0.93, -6.75, 13.6], [2.72, -0.11, 15.92], [6.65, -2.69, 6.7], [7.61, -1.35, 8.93], [6.66, -2.69, 11.28], [7.6, -1.35, 13.59], [6.75, -2.65, 15.94], [5.7, -0.0, 6.7], [3.8, -6.73, 8.93], [5.71, 0.0, 11.28], [3.79, -6.71, 13.58], [2.75, -8.03, 15.83], [0.41, -4.56, 29.17], [3.26, -5.56, 28.84], [1.83, -6.57, 26.44], [1.83, -3.54, 26.61], [0.41, -4.55, 23.85], [3.26, -5.56, 23.85], [1.82, -6.57, 21.16], [1.86, -3.56, 21.33], [0.24, -4.38, 18.66], [3.31, -5.66, 18.52], [6.11, -6.57, 29.17], [0.41, -7.58, 28.84], [1.83, -0.52, 26.44], [-1.02, -5.56, 26.61], [6.11, -6.57, 23.85], [0.41, -7.58, 23.85], [1.84, -0.53, 21.2], [-1.03, -5.57, 21.36], [-2.26, -6.7, 18.63], [0.82, -7.2, 18.29], [3.26, -2.54, 29.17], [6.11, -3.55, 28.84], [4.69, -4.55, 26.44], [4.69, -1.53, 26.61], [3.26, -2.54, 23.85], [6.11, -3.55, 23.85], [4.71, -4.53, 21.12], [4.68, -1.53, 21.37], [3.16, -2.45, 18.6], [5.75, -3.85, 18.25], [6.11, -0.52, 29.17], [0.41, -1.53, 28.84], [7.54, -2.54, 26.44], [4.69, -7.58, 26.61], [6.11, -0.52, 23.85], [0.41, -1.53, 23.85], [7.55, -2.52, 21.23], [4.68, -7.55, 21.27], [6.14, -0.7, 18.67], [0.38, -1.49, 18.38]], "largest_force_eV_per_A": 0.05}, "run_times": ["structure search with the learned potential PET-MAD and D3 (85 atoms): 70 s on 16 vCPUs (AMD EPYC).", "r²SCAN+rVV10 relaxation of a slab in our DFT code, 3 runs (40 to 85 atoms): 23 to 170 s each on 16 vCPUs (AMD EPYC, Intel Xeon).", "r²SCAN+rVV10 single point of a slab in our DFT code, 3 runs (40 to 85 atoms): 23 to 209 s each on 16 vCPUs (AMD EPYC, Intel Xeon)."]}